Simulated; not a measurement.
{"formula": "Tl2Ag2PuTe4", "space_group": "C2/m", "property": "altermagnetism and spin splitting", "method": {"name": "r²SCAN+rVV10", "program": "dft", "known_error": "Its classing of a given order agreed with a second analysis for all 137 antiferromagnets in our tests, so it is as sure as the calculated order and structure."}, "notes": ["These values belong to the calculated collinear order, which may well not be the real one, and another order would have others.", "The values leave out spin–orbit coupling.", "The remaining notes are on the crystal's structure and ground state.", "A partly filled 5f shell has several states in r²SCAN, and a calculation can end in one that is up to 0.1 eV per atom above the lowest, with another gap and another ranking of the magnetic orders.", "The moments on plutonium are the spins alone, without the orbital moment, which opposes the spin and is usually as large or larger. The real moments on plutonium, and their order, may be quite different, or they may vanish. With five 5f electrons plutonium's real moment is about 1 μB at most, and with six it is zero, so a larger spin here doesn't mean a larger real moment.", "r²SCAN+rVV10 can choose the wrong magnetic order, or give one to a crystal that really has none."], "caution": "The crystal's structure or ground state is in some doubt; see the notes after the results.", "structure": {"cell": {"a": 15.961, "b": 4.425, "c": 8.348, "beta": 111.06}, "sites": [["Tl", "4i", 0.1312, 0, 0.5746], ["Ag", "4i", 0.314, 0, 0.0085], ["Pu", "2a", 0, 0, 0], ["Te", "4i", 0.2021, 0, 0.215], ["Te", "4i", 0.4889, 0, 0.2487]], "relaxed_in": "r²SCAN+rVV10", "starting_structure": "a calculated one from the Alexandria database"}, "values": {"is_altermagnet": false, "largest_spin_moment_within_a_sphere_μB": 4.72}, "ground_state": {"method": "r²SCAN+rVV10", "program": "dft", "energy_above_hull_meV_per_atom": 3, "magnetic_order": "antiferromagnetic"}, "notes_on_the_results": {"notes": ["In the calculated order, spins are opposed in all of the Pu–Pu pairs at 4.42 Å. The real crystal's pattern can be another.", "It isn't an altermagnet, since a translation takes one spin's atoms to the other's, which makes the two spins' bands the same at every k-point. None of the orders that were searched is one.", "The remaining notes are on the crystal's structure and ground state.", "The ground state's band edges weren't searched for again with spin–orbit coupling, so its gap with that may be too wide.", "In r²SCAN+rVV10, a gap as narrow as this crystal's is often half the real one, or less."]}}